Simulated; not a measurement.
{"formula": "Cs2SrMnBr6", "space_group": "P-3m1", "property": "electric field gradients and quadrupole couplings", "method": {"name": "r²SCAN+U+rVV10 (U = 1.7 eV on Mn)", "program": "dft", "known_error": "In our tests on 74 crystals, none a known magnet or with a U, 83 quadrupole couplings lay typically 10% from the measured ones, but small ones can be far off, and in four salts with nearly degenerate d orbitals Fe's Mössbauer splittings were mostly 1.6 to 3 times too large."}, "notes": ["The gradients are for atoms at rest. Vzz is the tensor's principal value of largest size. A coupling is the size of eQVzz/h, for the isotope's tabulated quadrupole moment Q (Stone, IAEA, INDC(NDS)-0833, 2021).", "The gradients are those of the magnetic state, whose order, uneven filling of the orbitals or slight distortion can give a site a gradient or an asymmetry that the structure's symmetry forbids. Where it makes a site's atoms differ, the largest is given. An NQR line leaves out the hyperfine field of that order, which would split it.", "The remaining notes are on the crystal's structure and ground state.", "In our tests on five chlorides and bromides, the gap in r²SCAN with a U was up to 1.5 eV too narrow.", "r²SCAN+U+rVV10 can choose the wrong magnetic order, or give one to a crystal that really has none."], "values": {"sites": {"Cs": {"Vzz_1e21_V_per_m2": 3.17, "asymmetry": 0.0, "isotope": "133Cs", "quadrupole_coupling_size_MHz": 0.263, "highest_NQR_line_MHz": 0.056}, "Sr": {"Vzz_1e21_V_per_m2": -4.14, "asymmetry": 0.0, "isotope": "87Sr", "quadrupole_coupling_size_MHz": 30.5, "highest_NQR_line_MHz": 5.09}, "Mn": {"Vzz_1e21_V_per_m2": 0.0}, "Br": {"Vzz_1e21_V_per_m2": 9.16, "asymmetry": 0.52, "Vzz_axis": "towards a neighbouring Mn", "isotope": "79Br", "quadrupole_coupling_size_MHz": 68.4, "highest_NQR_line_MHz": 35.7}}}, "structure": {"cell": {"a": 7.696, "c": 7.119}, "sites": [["Cs", "2d", "1/3", "2/3", 0.2945], ["Sr", "1a", 0, 0, 0], ["Mn", "1b", 0, 0, 0.5], ["Br", "6i", 0.1668, 0.8332, 0.7202]], "relaxed_in": "r²SCAN+U+rVV10 (U = 1.7 eV on Mn)", "starting_structure": "a calculated one from the Alexandria database"}, "ground_state": {"method": "r²SCAN+U+rVV10", "program": "dft", "energy_above_hull_meV_per_atom": 45, "magnetic_order": "antiferromagnetic"}, "notes_on_the_results": {"notes": ["By Löwdin's projections, Br's p orbital along the axis of Vzz holds 1.81 electrons, and the two across it 1.84 each on average. These counts move charge from anions to cations, so they compare only between sites with like neighbours, and to about 0.03 electron. In our tests an imbalance of under 0.2 electron followed the gradient poorly.", "At Mn, Vzz is under 0.005 in size, and is counted as zero.", "The remaining notes are on the crystal's structure and ground state.", "The spins lie 7.1 Å or more apart and hardly couple, so they would be paramagnetic at all but the lowest temperatures."]}, "run_times": {"this_property": ["r²SCAN+U+rVV10 single point with electric field gradients (20 atoms, 72 k-points, spin-polarised): 42 s on 16 vCPUs (Intel Xeon).", "r²SCAN+U+rVV10 single point (20 atoms, 72 k-points, spin-polarised): 55 s on 16 vCPUs (Intel Xeon).", "Together these used 26 vCPU-minutes."]}}